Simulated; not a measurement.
{"material": "amorphous Si₅₄Al₄₆ oxynitride with 45% N", "family": "silicate glasses and oxynitrides", "design": {"base": "Si", "second": "Al", "second_percent": 46, "third": null, "third_percent": 0, "fourth": null, "fourth_percent": 0, "nitrogen": 45}, "nominal_atomic_percent": {"Al": 18.81, "N": 26.59, "O": 32.5, "Si": 22.09}, "method": "One cell of this glass, which learned potentials quenched from the melt and DFT then relaxed. One cell's values scatter about the glass's. Springs kept the hot anions from pairing. So fast a quench leaves more disorder than a real glass has, and the composition may really crystallise or unmix. VASP then calculated the cells in r²SCAN+rVV10 at one k-point, without spin. A cell counts as relaxed if no force is over 0.15 eV/Å. A learned potential proposes how the ions follow a strain or a field, and directions in which it slides are pinned. That can leave one cell's modulus a fifth too high. The moduli are Voigt's averages, an upper bound. Neighbours are counted within 1.32 times the cation's usual distance to its three nearest anions, and their means are over the cations. The mean bond length averages each kind of bond's median. The formation energy is from the elements' crystals and molecules, whose runs had their own cutoff and k-meshes, with no correction. The electrons' responses are plain r²SCAN's. The spectrum is of independent electrons on a finer mesh, with the empty bands raised by HSE06's shift. Tauc's line is fitted where α is 30,000 to 200,000 per cm, and no gap is given where it ends well below the cells' lowest transitions. The index is at 633 nm, from ε∞ in a finite field, with that spectrum's dispersion.", "check_against_measurements": {"summary": "Against measurements on dense films and bulk glasses of oxides and oxynitrides, this method's mean error, and its root-mean-square error in a change, were: density 1% low and 5% (45 cases); Young's modulus 18% low and 21% (29 cases); index 1% high and 3% (34 cases); dielectric constant κ 3% low and 37% (76 cases); Tauc gap 13% low and 23% (31 cases, and 1 with no value). Over amorphous materials of all sorts, they were 1% high and 2% for 50 bond lengths, and 1% high and 13% for 53 coordination numbers. No formation energy or thermal conductivity was compared.", "properties": {"density": {"bar": "met", "least_change_taken_as_resolved": "12%"}, "Young's modulus": {"bar": "missed, with an error in a change of 21% (23% among films), against a bar of 11% and 64% for predicting no change", "least_change_taken_as_resolved": "26%"}, "refractive index": {"bar": "missed, with an error in a change of 4.1% among films, against a bar of 3.5% and 19% for predicting no change", "least_change_taken_as_resolved": "7%"}, "dielectric constant κ": {"bar": "missed, with an error in a change of 37% (45% among films), against a bar of 15% and 90% for predicting no change", "least_change_taken_as_resolved": "45%"}, "Tauc gap": {"bar": "missed, with an error in a change of 23%, against a bar of 9% and 39% for predicting no change", "least_change_taken_as_resolved": "26%"}, "mean bond length": {"bar": "missed, with an error in a change of 2.7% among films, against a bar of 2% and 22% for predicting no change", "least_change_taken_as_resolved": "4%"}, "mean coordination number": {"bar": "missed, with an error in a change of 13% (15% among films), against a bar of 10% and 69% for predicting no change", "least_change_taken_as_resolved": "17%"}}}, "atoms_in_the_cell": {"Al": 19, "N": 27, "O": 32, "Si": 22}, "density_g_per_cm3": 2.934, "youngs_modulus_gpa": 161.867, "mean_coordination": 4.122, "mean_bond_length_angstrom": 1.774, "formation_energy_ev_per_atom": -2.11, "bulk_modulus_gpa": 103.684, "shear_modulus_gpa": 65.279, "failures": [], "structure_from_the_learned_potential": {"cubic_cell_side_angstrom": 10.467, "positions_angstrom": {"Al": [[9.245, 0.951, 5.028], [1.679, 6.514, 2.359], [8.181, 7.978, 7.206], [3.266, 4.378, 2.545], [7.13, 5.579, 5.47], [8.323, 6.977, 9.799], [1.262, 2.419, 4.235], [4.122, 8.776, 6.57], [4.478, 1.223, 7.629], [7.816, 3.057, 7.27], [5.613, 7.678, 0.401], [6.251, 7.238, 2.942], [0.148, 7.513, 5.074], [2.624, 4.052, 5.907], [7.348, 4.779, 1.255], [9.165, 0.954, 8.482], [3.151, 7.549, 9.316], [4.996, 4.153, 6.886], [6.852, 1.271, 3.846]], "N": [[0.837, 3.65, 6.247], [8.995, 5.332, 5.129], [3.931, 2.571, 6.469], [1.88, 2.45, 0.315], [0.605, 1.374, 8.408], [9.078, 1.739, 6.759], [5.239, 4.952, 8.576], [3.592, 1.455, 9.256], [3.869, 5.326, 6.03], [9.332, 7.301, 8.407], [7.839, 9.783, 8.088], [1.797, 4.896, 1.581], [0.812, 1.036, 5.568], [9.697, 2.156, 1.342], [1.494, 1.311, 2.798], [5.85, 5.971, 4.15], [8.426, 2.136, 3.921], [9.038, 4.512, 7.6], [6.754, 6.877, 6.789], [8.488, 2.686, 9.226], [0.608, 6.45, 6.481], [5.903, 9.617, 10.394], [8.679, 4.665, 2.441], [4.34, 3.744, 0.82], [4.107, 0.866, 1.559], [7.312, 10.412, 5.294], [2.934, 3.31, 4.106]], "O": [[1.568, 7.27, 8.876], [3.629, 0.676, 4.315], [6.478, 6.345, 1.381], [7.601, 8.168, 3.391], [1.203, 0.115, 0.347], [4.153, 7.91, 5.103], [1.222, 7.757, 1.229], [3.247, 6.084, 3.336], [0.172, 4.393, 9.861], [0.301, 6.467, 3.541], [6.412, 1.651, 7.477], [6.569, 0.29, 2.443], [6.531, 7.185, 9.372], [0.096, 3.646, 3.559], [6.654, 4.033, 6.31], [8.953, 8.187, 5.586], [8.246, 5.232, 10.194], [4.351, 7.618, 7.983], [4.157, 6.524, 10.445], [3.118, 8.987, 10.276], [1.291, 8.805, 4.859], [5.233, 10.096, 7.07], [8.359, 0.511, 10.272], [2.603, 9.422, 2.428], [5.578, 2.384, 4.189], [5.201, 8.484, 2.026], [2.68, 4.639, 9.4], [8.304, 8.461, 0.208], [9.457, 10.032, 3.927], [0.446, 9.124, 7.248], [7.196, 2.961, 1.11], [2.826, 9.954, 6.792]], "Si": [[10.114, 5.036, 6.433], [0.404, 7.518, 7.824], [1.589, 4.222, 0.094], [9.138, 3.023, 2.756], [2.012, 9.107, 0.952], [4.293, 6.329, 4.734], [6.815, 0.119, 6.926], [5.463, 10.115, 1.489], [0.783, 1.51, 1.339], [7.493, 9.607, 9.874], [1.895, 1.287, 9.444], [5.727, 6.561, 8.06], [0.321, 2.098, 6.849], [8.301, 2.091, 0.327], [4.116, 2.212, 4.759], [9.704, 5.177, 3.642], [9.19, 4.25, 9.206], [2.97, 0.472, 2.839], [4.213, 4.888, 9.944], [1.363, 9.866, 6.066], [3.786, 2.139, 0.432], [8.227, 9.16, 4.438]]}}, "structure_relaxed_by_dft": {"cubic_cell_side_angstrom": 10.457, "positions_angstrom": {"Al": [[9.234, 0.957, 5.022], [1.688, 6.509, 2.362], [8.175, 7.997, 7.203], [3.291, 4.371, 2.522], [7.119, 5.595, 5.455], [8.334, 6.991, 9.795], [1.261, 2.448, 4.25], [4.196, 8.745, 6.577], [4.044, 0.985, 7.508], [7.824, 3.057, 7.217], [5.619, 7.664, 0.397], [6.251, 7.235, 2.936], [0.194, 7.534, 5.074], [2.642, 4.046, 5.892], [7.354, 4.795, 1.241], [9.101, 0.987, 8.468], [3.146, 7.529, 9.324], [5.01, 4.067, 6.904], [6.85, 1.26, 3.828]], "N": [[0.85, 3.64, 6.21], [8.982, 5.349, 5.12], [3.894, 2.523, 6.457], [1.847, 2.445, 0.336], [0.573, 1.359, 8.411], [9.106, 1.756, 6.731], [5.248, 4.937, 8.566], [3.503, 1.382, 9.24], [3.91, 5.285, 6.036], [9.338, 7.312, 8.393], [7.83, 9.793, 8.075], [1.819, 4.903, 1.568], [0.861, 1.033, 5.582], [9.664, 2.159, 1.352], [1.483, 1.309, 2.823], [5.846, 5.958, 4.129], [8.419, 2.14, 3.912], [9.048, 4.504, 7.577], [6.746, 6.905, 6.769], [8.489, 2.703, 9.23], [0.63, 6.446, 6.468], [5.868, 9.586, 10.375], [8.691, 4.688, 2.425], [4.328, 3.711, 0.805], [4.08, 0.844, 1.546], [7.33, 10.41, 5.279], [2.947, 3.31, 4.087]], "O": [[1.577, 7.173, 8.889], [3.628, 0.655, 4.31], [6.473, 6.34, 1.376], [7.611, 8.145, 3.414], [1.148, 0.108, 0.372], [4.141, 7.889, 5.117], [1.169, 7.747, 1.242], [3.242, 6.07, 3.35], [0.177, 4.404, 9.841], [0.32, 6.479, 3.555], [6.546, 1.715, 7.417], [6.56, 0.287, 2.423], [6.542, 7.175, 9.356], [0.095, 3.664, 3.554], [6.658, 4.06, 6.291], [8.996, 8.209, 5.601], [8.254, 5.251, 10.178], [4.351, 7.615, 7.991], [4.161, 6.51, 10.433], [3.061, 8.983, 10.255], [1.369, 8.812, 4.894], [5.246, 10.118, 7.045], [8.304, 0.532, 10.261], [2.583, 9.398, 2.427], [5.579, 2.361, 4.194], [5.195, 8.469, 2.032], [2.691, 4.592, 9.377], [8.282, 8.473, 0.218], [9.484, 10.028, 3.921], [0.56, 9.102, 7.287], [7.176, 2.99, 1.117], [2.901, 10.04, 6.825]], "Si": [[10.114, 5.037, 6.412], [0.43, 7.484, 7.831], [1.587, 4.218, 0.089], [9.121, 3.044, 2.755], [1.967, 9.093, 0.956], [4.299, 6.301, 4.739], [6.816, 0.191, 6.915], [5.441, 10.098, 1.48], [0.756, 1.519, 1.378], [7.462, 9.611, 9.858], [1.819, 1.256, 9.487], [5.736, 6.543, 8.047], [0.337, 2.099, 6.852], [8.275, 2.109, 0.328], [4.109, 2.201, 4.745], [9.699, 5.199, 3.639], [9.182, 4.258, 9.187], [2.952, 0.46, 2.836], [4.221, 4.863, 9.928], [1.394, 9.887, 6.084], [3.758, 2.107, 0.405], [8.245, 9.158, 4.439]]}}, "run_times": ["melt and quench on the learned potential PET-MAD-S 1.6 (with VASP's single points, to correct its pressure), 6 runs (98 to 100 atoms): 5,853 to 6,246 s each on 4 vCPUs (AMD EPYC).", "r²SCAN+rVV10 relaxation in VASP, 6 runs (98 to 100 atoms): 224 to 401 s each on 16 vCPUs (AMD EPYC, Intel Xeon).", "r²SCAN response to a field in VASP, 4 runs (98 to 100 atoms): 450 to 994 s each on 16 vCPUs (AMD EPYC, Intel Xeon).", "r²SCAN+rVV10 force constants in VASP, 4 runs (98 to 100 atoms): 346 to 1,353 s each on 16 vCPUs (AMD EPYC).", "r²SCAN+rVV10 elastic constants in VASP, 6 runs (98 to 100 atoms): 608 to 893 s each on 16 vCPUs (AMD EPYC, Intel Xeon).", "HSE06 levels in VASP, 4 runs (98 to 100 atoms): 66 to 132 s each on 16 vCPUs (AMD EPYC, Intel Xeon).", "r²SCAN optical spectrum in VASP, 4 runs (98 to 100 atoms): 368 to 443 s each on 16 vCPUs (AMD EPYC, Intel Xeon)."]}